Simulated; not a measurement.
{"formula": "RbUTaO6", "space_group": "Imma", "property": "effective masses", "method": {"name": "r²SCAN without spin–orbit coupling or phonons, as the bare bands' conductivity masses, averaged over each edge's carriers at 300 K", "program": "The DFT code and BoltzTraP2 26.3.1"}, "notes": ["A carrier's mass is the harmonic mean over directions.", "The distance to the next band is the least at one k-point, among the states within 0.1 eV of the edge.", "A density-of-states mass gives the effective density of states at 300 K, and can lie under the conductivity mass where a band isn't parabolic.", "Values are capped at 50 mₑ. A heavier mass is only rough, and the interpolation's noise can make it far too light.", "In reality an actinide's 5f bands are much changed by spin–orbit coupling and by correlation, which are left out, so the figures for any edge that is made of them are only a rough guide.", "Coordinates of k are in the reciprocal axes of the conventional cell.", "The remaining notes are on the crystal's structure and ground state.", "Where empty 5f levels set the gap, that in r²SCAN can be far narrower than a hybrid functional's, and we haven't tested it against measurement.", "With spin–orbit coupling a gap in r²SCAN is usually too narrow, so it needn't be nearer the real one than the gap without."], "caution": "Some of these results are doubtful; see the notes after them.", "structure": {"cell": {"a": 7.438, "b": 7.846, "c": 10.717}, "sites": [["Rb", "4e", 0, 0.25, 0.5989], ["U", "4a", 0, 0, 0], ["Ta", "4c", 0.25, 0.25, 0.25], ["O", "4e", 0, 0.25, 0.305], ["O", "4e", 0, 0.25, 0.9259], ["O", "16j", 0.197, 0.0694, 0.1246]], "relaxed_in": "r²SCAN", "starting_structure": "a calculated one from the Alexandria database"}, "values": {"electron_mass_mₑ": 27, "electron_masses_by_direction_mₑ": {"along b": 9.2, "along a": "over 50", "along c": "over 50"}, "electron_density_of_states_mass_mₑ": 22, "effective_density_of_conduction_states_at_300_K_per_cm3": 2.7e+21, "conduction_bottom_at": "zone-boundary point k = (0, 0, 1)", "distance_to_the_next_conduction_band_eV": 0.0, "hole_mass_mₑ": 2.6, "hole_masses_by_direction_mₑ": {"along c": 2.1, "along b": 2.4, "along a": 3.8}, "hole_density_of_states_mass_mₑ": 5.6, "effective_density_of_valence_states_at_300_K_per_cm3": 3.3e+20, "valence_top_at": "zone-boundary point k = (0, 0, 1)", "distance_to_the_next_valence_band_eV": 0.0}, "ground_state": {"method": "r²SCAN", "program": "dft", "energy_above_hull_meV_per_atom": 22, "magnetic_order": "none"}, "notes_on_the_results": {"notes": ["Electrons, whose edge lies at the zone-boundary point k = (0, 0, 1): 9.15 mₑ along b, 520 along a and over 5700 along c, with a harmonic mean of 26.9. Their density-of-states mass, with all bands and valleys, is 22.5 mₑ. At the edge's own wavevector, the next band lies 0.14 eV higher. Among the states within 0.1 eV of the edge, that vertical distance falls to zero."], "on_the_method": {"known_error": "We have no test on bands as narrow as its electrons', whose masses depend strongly on the functional, and whose real carriers often hop as small polarons."}}, "run_times": {"this_property": ["r²SCAN single point with band energies, 5 runs (18 atoms, 3×3×3 k-mesh): from 5 s (bands at 38 k-points) to 22 s (bands at 320 k-points) on 16 vCPUs (AMD EPYC), summing to 68 s.", "r²SCAN single point with band energies, 2 runs (18 atoms, 3×3×3 k-mesh): 9 s (bands at 1 k-point) and 13 s (bands at 18 k-points) on 4 vCPUs (AMD EPYC).", "BoltzTraP2, band interpolation and Boltzmann transport (18 atoms, 8 bands, 523 irreducible k-points): 17 s on 4 vCPUs (AMD EPYC).", "Together these used 21 vCPU-minutes."]}}